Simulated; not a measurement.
{"title": "Selective deposition: binding and first reactions of Et₂S [diethyl sulfide] on bare Cu(111)", "notation": "A star marks what is bound to the surface.", "series": [{"series": "Selective deposition: Et₂S [diethyl sulfide] on each surface", "what_changes": "the surface"}, {"series": "Selective deposition: each inhibitor on bare Cu(111)", "what_changes": "the inhibitor"}], "method": {"slab": "The slab was cut from the bulk crystal, with 4 atomic layers. The lowest 2 are held at the bulk's places. For this record DFT relaxed all but the 32 held atoms of the slab's 64 (Cu₆₄), in a periodic cell of 10.07 by 10.07 Å at 120° (0.88 nm²) that is 25 Å high.", "dft": "Plane-wave PAW DFT, with a cutoff of 510 eV (around which the plane waves fade out), a 4×4 mesh of k-points shifted from Γ by 0.5 and 0.5 of a step, Gaussian smearing of 0.2 eV and a dipole correction. Each gas is one molecule in a box, at the same cutoff. Structures were converged on r²SCAN+rVV10's own forces, to 0.03 eV/Å unless a doubt says otherwise, by our optimiser, in which a learned potential only chooses the next point. Each energy is then a single point with a search for lower electronic states, magnetic ones included. The values in optB88-vdW, rev-vdW-DF2 and RPBE are such single points on r²SCAN+rVV10's structures, and not those methods' own minima or saddles. RPBE has no dispersion term, so can put a state that dispersion binds, as it does a large adsorbed molecule, far too high.", "search_for_poses": "Poses of the whole molecule were proposed by the learned potential PET-MAD-S 1.6.0 and another learned potential, from 240 starts and by brief heating. DFT relaxed 5 of the lowest. The bound state is the lowest that stayed whole, of those and of the reactions' own starts, and a lower one may exist.", "search_for_reactions": "The sorts of reaction were chosen by rule, from the molecule's groups and the face's sites. Each was searched with the potential PET-MAD (PET-MAD-S 1.6, learned from r²SCAN without spin), with D3(BJ) added, from many docked starts at a few sites of each kind and from the lowest poses, by climbing from half-made bonds and by driving them. DFT followed the likeliest paths of the likeliest sorts, going by their tops and by how firmly their products are held. A product is its own path's, and a lower one may lie at another site. A saddle has a negative curvature in DFT, and was followed down on both sides. No barrier was searched for between the gas, the bound state and a path's own start. A lower path, or another reaction altogether, may exist.", "warnings": "The optimiser's points go through the program's interface for dynamics, which can warn of a trajectory's energy whenever the search jumps to an unrelated structure. A real change of electronic state at a given structure shows against its single point, and is then listed as a doubt.", "states": "All of these are r²SCAN+rVV10's, unless a key names another method. An atom's number is its place in the cell, and a bonded neighbour is any atom within about 1.3 times the sum of the covalent radii, which at a saddle can be a mere contact. Energies count from the surface before the step, with any arriving gas far away. An imaginary wavenumber is from DFT's curvature along a direction that the optimiser's model gave, so its size is a lower limit. Atoms' moments are Hirshfeld's. Where a molecule has no bound empty level, its LUMO is a state of its box. A d band's centre is taken from 10 eV below the Fermi level to 5 eV above. The dipole is the whole cell's, and is positive where its positive end is on top. Lists of vibrations hold the other atoms still, and so can give a smaller imaginary one. Positions are those of the molecule and the atoms that hold it, with the vacuum along +z."}, "known_errors": ["This method's transition states missed our check against measurements: r²SCAN+rVV10 put 18 of 19, mostly of small molecules on silicon and metals, lower against the gas than experiments do, and was off by 0.38 eV on average (76% of their mean size, or 3.7 decades in a rate at 250 °C), and rev-vdW-DF2 by 0.30 eV (59%). A second check judged r²SCAN+rVV10's mean errors by pass marks that we fixed beforehand. Its measurements are mostly of small molecules, and its desorptions mostly of weakly bound ones, near 200 K. The 55 free-energy barriers to desorption from metals were 22% off, mostly too high, which passes, but is no better than guessing one value for all (rev-vdW-DF2 was 30% off, mostly too low, and misses). Without Au and Ag r²SCAN+rVV10's error is 32%, which would miss. The 31 on bare oxides and graphite were 18% off, which passes (rev-vdW-DF2 was 29% off, and misses). The 20 prefactors of desorption were 1.5 decades off, mostly too high, which only just passes, but is no better than guessing one value for all. The 16 free-energy barriers to a first reaction on metals were 26% off, mostly too low, which misses (rev-vdW-DF2 was 26% off, mostly too low, and misses). The 14 free-energy barriers to a layer's decomposition on metals were 51% off, mostly too high, which misses, and is no better than guessing one value for all (rev-vdW-DF2 was 50% off, and misses). The worst was four times too high, in a perfect layer that left its fragments no free site, and 3 more layers gave no value. The 10 chances that a precursor reacts at a collision were 4.2 decades off, too high in 8, which misses, and is no better than guessing one value for all (rev-vdW-DF2 was 4.0 decades off, too high in 8, and misses). About half of those references are our estimates from the dose that saturates a face, whereas the calculation is for its best site. The 12 chances that H₂ or CH₄ reacts at a collision with a metal were 1.6 decades off, too high in 12, which passes (rev-vdW-DF2 was 1.0 decades off, too high in 10, and passes). The 43 full layers' densities were 27% off, which misses. On metals the outcome was right for 42 of 43 molecules that react on heating, and 18 of 27 that leave whole, which misses. Another 5 of its slowest cases hadn't ended. No rate was checked for a precursor of Mo, Ru or Hf, on a native oxide, or for any precursor on a layer.", "In r²SCAN+rVV10, 39 bound states moved by 0.02 eV on average (1% of the binding), and by 0.2 eV at most. The tops of 34 fastest reactions moved by 0.11 eV (11% of the barrier): four were lower by 0.1 to 0.5 eV, and three were higher, the worst by 0.8 and 1.2 eV. Once a slower reaction's top fell by 0.5 eV, which made it the fastest. Both searches share their potentials and their rules for sites, so they can miss the same path.", "Outside the rates, energies are electronic ones, extrapolated to no smearing, with no zero-point, thermal or entropy terms and no spin–orbit coupling. They hold for this slab and coverage, and the slab's size wasn't varied for this case.", "The face is one ideal slab, without steps, defects or impurities other than any that its description names, and it carries one such molecule in each cell.", "These are calculated steps on ideal slabs, and no forecast of whether or where a film grows, even where the methods agree. A rule that we built on such steps called 22 of 50 published cases of selective deposition rightly (44%), where always saying “no selectivity” gets 25."], "binding": {"value": {"quantity": "adsorption energy, which is negative where it binds. With its sign turned it's the barrier to desorption, if none lies in the way of adsorption", "eV": {"r²SCAN+rVV10": -1.26, "optB88-vdW": -0.98, "rev-vdW-DF2": -0.95, "RPBE": 0.17}, "agreement": "The slab's 3 methods with dispersion agree on the sign, and span 0.31 eV, or 25% of r²SCAN+rVV10's value. RPBE, without dispersion, has the opposite sign to r²SCAN+rVV10."}, "relaxed_poses_above_the_lowest_in_r²SCAN+rVV10_eV": "0.00, 0.07, 0.07, 0.08, 0.09. These are the relaxations' own energies, before any search for a lower magnetic state.", "held_by": "2 bonds between its S and the face's Cu", "shortest_distances_Å": {"its S to the face's Cu": 2.3}, "states": {"the surface alone": {"bonded_neighbours_Å": {"Cu56": "9 Cu at 2.50 to 2.52", "Cu60": "9 Cu at 2.50 to 2.52"}, "bader_charges_e": {"Cu56": -0.03, "Cu60": -0.03}, "work_function_eV": 4.93, "d_band_centres_from_the_fermi_level_eV": {"Cu56": -2.64, "Cu60": -2.64}, "dipole_e_Å": 0.0}, "the free molecule": {"bonded_neighbours_Å": {"S67": "C66 1.81, C68 1.81"}, "bader_charges_e": {"S67": -0.04}, "homo_lumo_gap_eV": {"r²SCAN+rVV10": 5.05}}, "the bound molecule": {"bonded_neighbours_Å": {"Cu56": "S67 2.30, 9 Cu at 2.49 to 2.61", "Cu60": "S67 2.30, 9 Cu at 2.49 to 2.61", "S67": "C68 1.83, C66 1.83, Cu56 2.30, Cu60 2.30"}, "bader_charges_e": {"Cu56": 0.09, "Cu60": 0.09, "S67": -0.13, "sum over the atoms from the gas": 0.04}, "work_function_eV": 3.35, "dipole_e_Å": 0.78}}, "vibrations": {"method": "r²SCAN+rVV10, harmonic, with imaginary wavenumbers written as negative", "moving_atoms": "C4H10S", "zero_point_energy_less_the_reactants_eV": -0.0, "wavenumbers_per_cm": [3100, 3097, 3085, 3082, 3066, 3065, 3008, 3008, 3003, 3002, 1478, 1476, 1475, 1473, 1442, 1432, 1397, 1394, 1286, 1259, 1255, 1248, 1078, 1059, 1055, 1010, 971, 971, 768, 736, 643, 595, 361, 354, 278, 235, 180, 147, 141, 123, 89, 78, 43, 39, 31]}, "positions_Å": "Cu56 -1.31 29.81 12.23; Cu60 1.29 29.80 12.23; C65 1.41 28.06 15.76; C66 0.02 28.39 15.28; S67 -0.01 29.81 14.12; C68 -0.04 31.23 15.28; C69 -1.44 31.55 15.76; H70 1.38 27.20 16.44; H71 1.87 28.90 16.29; H72 2.06 27.80 14.91; H73 -0.42 27.56 14.71; H74 -0.67 28.64 16.09; H75 0.39 32.05 14.71; H76 0.65 30.97 16.09; H77 -1.90 30.71 16.29; H78 -1.41 32.40 16.44; H79 -2.08 31.81 14.91"}, "reactions": [{"sort": "scission of one of its C–H bonds", "equation": "Et₂S → C₄H₉S* + H*, by C–H scission", "reacting_bonds": {"where_the_path's_search_began": "at a C bonded to one C, two H and one S, with the molecule's H brought to a Cu atom bonded to nine Cu, and its C to a Cu atom bonded to nine Cu", "bonds_to_break": ["C66–H73"], "pairs_that_the_search_drew_together": ["H73–Cu52", "C66–Cu53"]}, "outcome": "One saddle was found on the path. The product has a lower form, which a learned potential found and DFT relaxed, and the way to it wasn't calculated. The reaction energy is that form's.", "values": [{"quantity": "barrier, from the bound molecule to the highest saddle", "eV": {"r²SCAN+rVV10": 1.38, "optB88-vdW": 1.53, "rev-vdW-DF2": 1.44, "RPBE": 1.66}, "agreement": "The slab's 3 methods with dispersion span 0.15 eV, or 11% of r²SCAN+rVV10's value."}, {"quantity": "energy of the highest saddle, from the reactants apart", "eV": {"r²SCAN+rVV10": 0.12, "optB88-vdW": 0.55, "rev-vdW-DF2": 0.48, "RPBE": 1.83}, "agreement": "The slab's 3 methods with dispersion agree on the sign, and span 0.43 eV, or 358% of r²SCAN+rVV10's value. RPBE, without dispersion, has the same sign as r²SCAN+rVV10."}, {"quantity": "reaction energy with all the products on the surface, from the reactants apart", "eV": {"r²SCAN+rVV10": -0.7, "optB88-vdW": -0.19, "rev-vdW-DF2": -0.23, "RPBE": 1.09}, "agreement": "The slab's 3 methods with dispersion agree on the sign, and span 0.51 eV, or 73% of r²SCAN+rVV10's value. RPBE, without dispersion, has the opposite sign to r²SCAN+rVV10."}], "states": [{"state": "the path's start", "is": "a minimum", "energy_eV": -1.26, "lengths_Å": {"C66–H73": 1.09, "H73–Cu52": 3.42, "C66–Cu53": 3.29}, "bonded_neighbours_Å": {"Cu52": "9 Cu at 2.48 to 2.52", "Cu53": "9 Cu at 2.45 to 2.59", "C66": "H74 1.09, H73 1.09, C65 1.51, S67 1.83", "H73": "C66 1.09"}, "bader_charges_e": {"Cu52": -0.05, "Cu53": -0.03, "C66": -0.05, "H73": 0.05, "sum over the atoms from the gas": 0.04}, "work_function_eV": 3.35, "dipole_e_Å": 0.78, "other_bonds_since_the_reactants": "Cu54–S67 and Cu58–S67 formed"}, {"state": "the saddle", "is": "a saddle", "energy_eV": 0.12, "lengths_Å": {"C66–H73": 1.67, "H73–Cu52": 1.86, "C66–Cu53": 2.23}, "imaginary_wavenumber_per_cm": 970, "bonded_neighbours_Å": {"Cu52": "H73 1.86, 9 Cu at 2.48 to 2.57", "Cu53": "H73 1.62, C66 2.23, 9 Cu at 2.49 to 2.66, S67 2.71", "C66": "H74 1.09, C65 1.51, S67 1.78, Cu53 2.23", "H73": "Cu53 1.62, Cu52 1.86"}, "bader_charges_e": {"Cu52": 0.02, "Cu53": 0.17, "C66": -0.24, "H73": -0.1, "sum over the atoms from the gas": -0.25}, "work_function_eV": 3.5, "dipole_e_Å": 0.7, "other_bonds_since_the_reactants": "Cu53–S67, Cu54–S67 and Cu58–S67 formed"}, {"state": "the path's end", "is": "a minimum", "energy_eV": -0.37, "lengths_Å": {"C66–H73": 2.62, "H73–Cu52": 1.65, "C66–Cu53": 2.06}, "bonded_neighbours_Å": {"Cu52": "H73 1.65, 9 Cu at 2.44 to 2.57", "Cu53": "C66 2.06, 9 Cu at 2.47 to 2.71, S67 2.70", "C66": "H74 1.09, C65 1.51, S67 1.77, Cu53 2.06", "H73": "Cu49 1.64, Cu52 1.65"}, "bader_charges_e": {"Cu52": 0.07, "Cu53": 0.23, "C66": -0.27, "H73": -0.28, "sum over the atoms from the gas": -0.57}, "work_function_eV": 3.7, "dipole_e_Å": 0.61, "other_bonds_since_the_reactants": "Cu49–H73, Cu53–S67, Cu54–S67 and Cu58–S67 formed"}, {"state": "the settled product", "bonded_neighbours_Å": {"Cu52": "H73 1.73, 9 Cu at 2.45 to 2.57", "Cu53": "C66 2.03, 9 Cu at 2.45 to 2.69, S67 2.69", "C66": "H74 1.09, C65 1.52, S67 1.78, Cu53 2.03", "H73": "Cu52 1.73, Cu64 1.73, Cu63 1.73"}, "bader_charges_e": {"Cu52": 0.1, "Cu53": 0.14, "C66": -0.27, "H73": -0.31}, "work_function_eV": 3.72, "dipole_e_Å": 0.6}], "vibrations_at_its_top": {"method": "r²SCAN+rVV10, harmonic, with imaginary wavenumbers written as negative", "moving_atoms": "C4H10CuS", "zero_point_energy_less_the_reactants_eV": -0.21, "wavenumbers_per_cm": [3094, 3084, 3075, 3069, 3049, 3042, 3021, 3000, 2976, 1478, 1472, 1466, 1455, 1438, 1427, 1394, 1384, 1274, 1253, 1245, 1074, 1057, 1042, 1025, 1001, 969, 962, 754, 671, 572, 528, 403, 364, 327, 243, 230, 205, 185, 165, 157, 150, 133, 109, 84, 74, 53, 35, -972]}, "positions_Å": {"the saddle": "Cu52 1.23 3.62 12.15; Cu53 2.53 5.75 12.23; Cu54 1.21 8.06 12.17; Cu58 3.82 8.02 12.20; C65 3.29 5.31 15.18; C66 2.19 6.01 14.42; S67 2.43 7.73 14.07; C68 1.82 8.74 15.50; C69 0.33 8.66 15.70; H70 3.17 4.22 15.08; H71 3.27 5.56 16.24; H72 4.28 5.56 14.78; H73 1.42 5.12 13.24; H74 1.21 5.89 14.88; H75 2.15 9.75 15.24; H76 2.39 8.39 16.37; H77 -0.01 7.63 15.89; H78 0.03 9.27 16.56; H79 -0.20 9.03 14.82", "the settled product": "Cu52 1.24 3.61 12.18; Cu53 2.51 5.71 12.23; Cu54 1.19 8.05 12.18; Cu58 3.82 8.04 12.19; Cu63 0.00 1.48 12.18; Cu64 -1.27 3.65 12.19; C65 3.38 5.36 15.15; C66 2.33 5.95 14.24; S67 2.45 7.71 14.02; C68 1.99 8.67 15.53; C69 0.53 8.50 15.88; H70 3.32 4.26 15.12; H71 3.26 5.67 16.20; H72 4.39 5.63 14.83; H73 -0.02 2.92 13.14; H74 1.31 5.71 14.56; H75 2.24 9.70 15.26; H76 2.67 8.34 16.32; H77 0.28 7.46 16.08; H78 0.29 9.08 16.78; H79 -0.11 8.85 15.07"}}, {"sort": "scission of its C–S bond", "equation": "Et₂S → C₂H₅S* + C₂H₅*", "reacting_bonds": {"where_the_path's_search_began": "over one Cu atom", "bonds_to_break": ["C68–S67"], "pairs_that_the_search_drew_together": ["C68–Cu60", "S67–Cu60"]}, "outcome": "One saddle was found on the path. The product has a lower form, which a learned potential found and DFT relaxed, and the way to it wasn't calculated. The reaction energy is that form's.", "doubts": ["Some of these results are doubtful; see the notes after them."], "values": [{"quantity": "barrier, from the bound molecule to the highest saddle", "eV": {"r²SCAN+rVV10": 1.42, "optB88-vdW": 1.43, "rev-vdW-DF2": 1.43, "RPBE": 1.6}, "agreement": "The slab's 3 methods with dispersion span 0.01 eV, or 1% of r²SCAN+rVV10's value."}, {"quantity": "energy of the highest saddle, from the reactants apart", "eV": {"r²SCAN+rVV10": 0.16, "optB88-vdW": 0.45, "rev-vdW-DF2": 0.47, "RPBE": 1.77}, "agreement": "The slab's 3 methods with dispersion agree on the sign, and span 0.31 eV, or 194% of r²SCAN+rVV10's value. RPBE, without dispersion, has the same sign as r²SCAN+rVV10."}, {"quantity": "reaction energy with all the products on the surface, from the reactants apart", "eV": {"r²SCAN+rVV10": -1.25, "optB88-vdW": -0.72, "rev-vdW-DF2": -0.7, "RPBE": 0.66}, "agreement": "The slab's 3 methods with dispersion agree on the sign, and span 0.55 eV, or 44% of r²SCAN+rVV10's value. RPBE, without dispersion, has the opposite sign to r²SCAN+rVV10."}], "states": [{"state": "the saddle", "is": "a saddle", "energy_eV": 0.16, "lengths_Å": {"C68–S67": 2.52, "C68–Cu60": 2.49, "S67–Cu60": 2.28}, "imaginary_wavenumber_per_cm": 343, "bonded_neighbours_Å": {"Cu60": "S67 2.28, 9 Cu at 2.47 to 2.73", "S67": "C66 1.86, Cu64 2.21, Cu59 2.25, Cu60 2.28", "C68": "H76 1.08, H75 1.09, C69 1.49"}, "bader_charges_e": {"Cu60": 0.19, "S67": -0.37, "C68": -0.12, "sum over the atoms from the gas": -0.29}, "moments_muB": {"cell": 0.37, "Cu60": 0.02, "S67": 0.03, "C68": 0.27}, "work_function_eV": 3.56, "dipole_e_Å": 0.67, "other_bonds_since_the_reactants": "Cu59–S67 and Cu64–S67 formed"}, {"state": "the settled product", "bonded_neighbours_Å": {"Cu60": "S67 2.25, 9 Cu at 2.50 to 2.60", "S67": "C66 1.86, Cu60 2.25, Cu59 2.26", "C68": "H75 1.11, H76 1.11, C69 1.54, Cu51 2.19, Cu56 2.25, Cu52 2.35"}, "bader_charges_e": {"Cu60": 0.11, "S67": -0.43, "C68": -0.33}, "work_function_eV": 4.0, "dipole_e_Å": 0.46}], "notes_on_the_results": {"doubts": ["The single point of the saddle has a force of 0.30 eV/Å, where the run that made its structure had 0.03. That run had no spin, and the single point has moments."]}}], "rates": {"about": "Rates are by transition-state theory, from each named method's energies on r²SCAN+rVV10's structures, with a value for each temperature. The spread is the range of the methods' logarithms. rev-vdW-DF2 and optB88-vdW are close kin, so their agreement shows little. Gases are ideal, with their translation, rigid rotation, symmetry number and spin. Calculated vibrations are r²SCAN+rVV10's harmonic ones, of the whole molecule and of the surface's light atoms that it engages. A small imaginary one counts as real, and any under 50 cm⁻¹ is raised to that. Estimated vibrations come from a rule of ours, which turns a gas's rigid motions into soft vibrations and is fitted to calculated ones, so their prefactors are only typical ones. On 919 calculated states, most of them outside that fit, it misses the free energy's thermal part by 12% on average (about 13-fold in a rate at 280 °C), and by far more with bulky ligands, so it's shifted to match a like calculated state where there is one. Every site is taken to cover 0.2 nm², to match the calculated one, to ignore its neighbours and to trap each molecule that strikes it while it's empty. Desorption follows from that by detailed balance. “At once” marks a constant over kT/h, about 10¹³ s⁻¹, where this theory fails and no spread is given. A reaction's rate is how fast an unreacted site is converted for good, if that were its only reaction. A product can fall back until its by-product leaves, or until a further step uses it up, which is assumed to take a second. Only the time that a site spends unreacted is counted, so a rate can exceed that step's. An H atom that splits off an arriving molecule on a metal is assumed not to return. The rate includes the wait for a molecule, so it can't exceed the collisions, and methods that all reach that limit may still differ on the barrier. Tunnelling, other conformers and a weakly bound molecule's free gliding are left out, so the spread isn't the whole error. These are single steps on an ideal face, and not rates of growth.", "celsius": [150, 250, 350, 450], "gas_pressure_Pa": 10, "log10_collisions_with_a_site_per_second": [4.4, 4.4, 4.3, 4.3], "the_whole_molecule": {"vibrations": "calculated", "entropy_of_adsorption_J_per_mol_K_at_250_C_and_1_bar": -161, "desorption": {"log10_prefactor_per_second_at_250_C": 16.6, "arrhenius_activation_energy_eV_at_250_C": {"r²SCAN+rVV10": 1.17, "rev-vdW-DF2": 0.86, "optB88-vdW": 0.89}, "log10_rate_constant_per_second": {"r²SCAN+rVV10": [2.6, 5.3, 7.1, 8.4], "rev-vdW-DF2": [6.3, 8.3, 9.6, 10.5], "optB88-vdW": [6.0, 8.0, 9.4, 10.3], "spread": [3.7, 3.0, 2.5, 2.1]}}, "log10_share_of_sites_taken_if_it_did_not_react": {"r²SCAN+rVV10": [0.0, -1.0, -2.8, -4.1], "rev-vdW-DF2": [-1.9, -3.9, -5.2, -6.2], "optB88-vdW": [-1.5, -3.6, -5.0, -6.0], "spread": [1.9, 2.9, 2.4, 2.1]}}, "reactions": [{"equation": "Et₂S → C₄H₉S* + H*, by C–H scission", "note": "By r²SCAN+rVV10 at 150 °C its H could return within a second, so its rate holds only if that H is carried off.", "vibrations": "calculated", "over_its_transition_state_from_the_bound_molecule": {"log10_prefactor_per_second_at_250_C": 12.8, "arrhenius_activation_energy_eV_at_250_C": {"r²SCAN+rVV10": 1.21, "rev-vdW-DF2": 1.27, "optB88-vdW": 1.37}, "log10_rate_constant_per_second": {"r²SCAN+rVV10": [-1.6, 1.2, 3.1, 4.4], "rev-vdW-DF2": [-2.3, 0.6, 2.6, 4.0], "optB88-vdW": [-3.4, -0.3, 1.8, 3.3], "spread": [1.8, 1.5, 1.3, 1.1]}}, "log10_reverse_rate_constant_per_second": {"r²SCAN+rVV10": [3.8, 5.7, 6.9, 7.8], "rev-vdW-DF2": [5.0, 6.6, 7.7, 8.5], "optB88-vdW": [4.7, 6.4, 7.5, 8.3], "spread": [1.2, 0.9, 0.8, 0.7]}, "log10_chance_that_a_colliding_molecule_reacts_before_it_leaves": {"r²SCAN+rVV10": [-4.2, -4.1, -4.1, -4.0], "rev-vdW-DF2": [-8.6, -7.7, -7.0, -6.5], "optB88-vdW": [-9.4, -8.4, -7.6, -7.0], "spread": [5.2, 4.3, 3.5, 3.0]}, "log10_rate_per_site_per_second_if_it_were_the_only_reaction": {"r²SCAN+rVV10": [-1.6, 0.2, 0.3, 0.4], "rev-vdW-DF2": [-4.1, -3.3, -2.7, -2.2], "optB88-vdW": [-5.0, -4.0, -3.2, -2.7], "spread": [3.4, 4.2, 3.5, 3.1]}}, {"equation": "Et₂S → C₂H₅S* + C₂H₅*", "note": "By r²SCAN+rVV10 at 350 °C its product mostly falls back, so its rate rests on the assumed further step, and would be higher if that is quicker, as when its parts move apart on the metal or one of them desorbs.", "vibrations": "calculated and estimated", "over_its_transition_state_from_the_bound_molecule": {"log10_prefactor_per_second_at_250_C": 13.4, "log10_rate_constant_per_second": {"r²SCAN+rVV10": [-2.9, 0.2, 2.3, 3.9], "rev-vdW-DF2": [-3.0, 0.2, 2.3, 3.8], "optB88-vdW": [-3.0, 0.2, 2.3, 3.8], "spread": [0.1, 0.0, 0.0, 0.1]}}, "log10_rate_per_site_per_second_if_it_were_the_only_reaction": {"r²SCAN+rVV10": [-2.9, -1.0, -2.5, -3.9], "rev-vdW-DF2": [-4.9, -5.8, -6.9, -7.7], "optB88-vdW": [-4.6, -5.6, -6.8, -7.6], "spread": [2.0, 4.8, 4.4, 3.8]}}]}, "run_times": ["placing of the adsorbate's starts, by geometry alone: 4 s on 4 vCPUs (Intel Xeon).", "relaxations with a learned potential, and not DFT, 2 runs (79 atoms): 1 to 17 s each on one shared H100.", "anneals by molecular dynamics, and relaxations with a learned potential, and not DFT, 3 runs (79 atoms): 32 to 68 s each on one shared H100.", "search for poses with the learned potential PET-MAD-S 1.6.0 and D3 (79 atoms): 1,144 s on 16 vCPUs (AMD EPYC).", "r²SCAN+rVV10 relaxation, with the learned potential PET-MAD choosing the steps, 8 runs (64 to 79 atoms): 83 to 703 s each on 16 vCPUs (AMD EPYC, Intel Xeon).", "r²SCAN+rVV10 single point, with a search for lower electronic states, 10 runs (64 to 79 atoms): 494 to 1,434 s each on 16 vCPUs (AMD EPYC, Intel Xeon).", "r²SCAN+rVV10 relaxation of a molecule in the DFT code, with the learned potential PET-MAD choosing the steps (15 atoms): 19 s on 8 vCPUs (AMD EPYC).", "r²SCAN+rVV10 single point of a molecule in the DFT code, with a search for lower electronic states (15 atoms): 21 s on 8 vCPUs (AMD EPYC).", "search for the step's paths with the learned potential PET-MAD and D3(BJ), 2 runs (79 atoms): 1,817 to 2,959 s each on 16 vCPUs (AMD EPYC).", "r²SCAN+rVV10 search for saddles and their ends in the DFT code, with the learned potential PET-MAD choosing the steps, 2 runs (79 atoms): 4,117 to 5,329 s each on 16 vCPUs (AMD EPYC, Intel Xeon).", "rev-vdW-DF2 single point, with a search for lower electronic states, 4 runs (64 to 79 atoms): 218 to 490 s each on 16 vCPUs (AMD EPYC, Intel Xeon).", "optB88-vdW single point, with a search for lower electronic states, 4 runs (64 to 79 atoms): 267 to 496 s each on 16 vCPUs (AMD EPYC, Intel Xeon).", "RPBE single point, with a search for lower electronic states, 4 runs (64 to 79 atoms): 198 to 453 s each on 16 vCPUs (AMD EPYC).", "rev-vdW-DF2 single point of a molecule in the DFT code, with a search for lower electronic states (15 atoms): 21 s on 8 vCPUs (AMD EPYC).", "optB88-vdW single point of a molecule in the DFT code, with a search for lower electronic states (15 atoms): 21 s on 8 vCPUs (AMD EPYC).", "RPBE single point of a molecule in the DFT code, with a search for lower electronic states (15 atoms): 13 s on 8 vCPUs (AMD EPYC).", "rev-vdW-DF2 single points on 3 structures in the DFT code, with a search for lower electronic states (79 atoms): 1,511 s on 16 vCPUs (AMD EPYC).", "optB88-vdW single points on 3 structures in the DFT code, with a search for lower electronic states (79 atoms): 1,538 s on 16 vCPUs (AMD EPYC).", "RPBE single points on 3 structures in the DFT code, with a search for lower electronic states (79 atoms): 1,424 s on 16 vCPUs (AMD EPYC).", "rev-vdW-DF2 single points on 3 structures in the DFT code, with a search for lower electronic states (79 atoms): 1,105 s on 32 vCPUs (Intel Xeon).", "optB88-vdW single points on 3 structures in the DFT code, with a search for lower electronic states (79 atoms): 661 s on 32 vCPUs (AMD EPYC).", "RPBE single points on 3 structures in the DFT code, with a search for lower electronic states (79 atoms): 870 s on 32 vCPUs (Intel Xeon).", "r²SCAN+rVV10 force constants by finite differences in the DFT code, 10 runs (64 to 79 atoms): 353 to 4,669 s each on 16 vCPUs (AMD EPYC, Intel Xeon).", "r²SCAN+rVV10 force constants by finite differences in the DFT code (15 atoms): 501 s on 8 vCPUs (AMD EPYC)."]}